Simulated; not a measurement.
{"formula": "Li2CaCeTe4", "space_group": "P2/m", "property": "refractive index and optical absorption", "method": {"name": "r²SCAN with spin–orbit coupling, by independent particles, with the shift that would give HSE06's gap without the coupling, and without excitons, local fields or phonons", "program": "dft", "known_error": "In our tests it missed 15 measured gaps of compounds of Tl, Pb or Bi by 0.4 eV on average, mostly too low, and eight refractive indices were 4% too high."}, "notes": ["Each transition is smeared by 0.1 eV, which limits how well an onset is placed.", "The remaining notes are on the crystal's structure and ground state.", "r²SCAN leaves the 4f electron of trivalent Ce at the Fermi level, which can make an insulator a metal. A partly filled 4f shell has several states in r²SCAN, and a calculation can end in one that is up to 0.1 eV per atom above the lowest.", "Without spin–orbit coupling, a narrow gap in r²SCAN+rVV10 of a compound of Sb, Te, Hg or Tl can be too wide as well as too narrow.", "With spin–orbit coupling a gap in r²SCAN+rVV10 is usually too narrow, so it needn't be nearer the real one than the gap without."], "caution": "Some of these results are doubtful; see the notes after them.", "structure": {"cell": {"a": 7.393, "b": 4.424, "c": 7.577, "beta": 109.61}, "sites": [["Li", "1a", 0, 0, 0], ["Li", "1f", 0, 0.5, 0.5], ["Ca", "1e", 0.5, 0.5, 0], ["Ce", "1g", 0.5, 0, 0.5], ["Te", "2m", 0.2428, 0, 0.7405], ["Te", "2n", 0.2414, 0.5, 0.2539]], "relaxed_in": "r²SCAN+rVV10", "starting_structure": "a calculated one from the Alexandria database"}, "values": {"refractive_index_at_long_wavelengths": 2.88, "electronic_permittivity": 8.29, "refractive_index_at_589_nm": 3.55, "refractive_index_at_589_nm_by_polarisation": {"along b": 3.44, "at 49° from c": 3.41, "at 29° from a": 3.8}, "birefringence_at_long_wavelengths": 0.194, "birefringence_at_589_nm": 0.386, "abbe_number": null, "onset_of_direct_absorption_at_1_per_μm_eV": 1.45, "onset_above_band_gap_eV": 0.55, "onset_of_direct_absorption_at_10_per_μm_eV": 1.8, "direct_absorption_at_589_nm_per_μm": 25, "efficiency_of_an_ideal_solar_cell_0.5_μm_thick_by_direct_absorption_percent": 17.7}, "ground_state": {"method": "r²SCAN+rVV10", "program": "dft", "energy_above_hull_meV_per_atom": 91, "magnetic_order": "none"}, "notes_on_the_results": {"notes": ["Every transition is moved up by 0.88 eV, which without the coupling would make the least direct gap 1.42 eV, as in HSE06. The coupling narrows r²SCAN's least direct gap by 0.10 eV, to 0.44 eV, which the shift makes 1.32 eV. It narrows r²SCAN's band gap by 0.17 eV, and the same change turns the 1.07 eV in HSE06 into 0.90 eV.", "The polarisations' onsets lie close together: their spread, from where one reaches 1 per μm to where all do, is 0.01 eV.", "Up to 8 eV, the mean ε₂, smoothed by 0.1 eV, has peaks of 8.6 at 2.2 eV, 6.2 at 4.2 eV and 9.7 at 6.9 eV.", "Light of 589 nm lies above the direct gap, so the index there is the real part of a complex one, which we haven't tested and which can change fast with the wavelength. The mean index doesn't rise from 656 nm to 486, where it is 3.56 and 2.58, so it has no Abbe number.", "Sunlight (AM1.5G) offers 52.1 mA/cm² above the band gap of 0.90 eV, of which a film 500 nm thick on a mirror, with no reflection at its front, absorbs 32.0 by direct transitions. With only the radiative loss of a perfect absorber with that gap, a film's efficiency would be 17.7%. With so indirect a gap a real film also absorbs with a phonon's help, as silicon does, and could be far more efficient. That is as uncertain as the absorption near the edge.", "Without the coupling, by the same functional and shift, absorption would reach 1 per μm at 1.55 eV, which is 0.48 eV above its band gap of 1.07 eV; at 589 nm the absorption would be 26 per μm and the index 3.81; a film's efficiency would be 19.8%.", "The shift exceeds the unshifted direct gap with the coupling, so the strength of the absorption near the edge is uncertain. r²SCAN misplaces the f levels of Ce, so the transitions from or to them are unreliable.", "HSE06's own gap with the coupling is 0.75 eV, where this spectrum takes 0.90.", "The remaining notes are on the crystal's structure and ground state.", "Its Ce comes out tetravalent, with no moment, which is doubtful in a compound without N, O, F or Cl: in our tests Ce was trivalent in all 30 such compounds that had a gap and a measured structure, though most of their formulas ask for that. So the real crystal, if it exists, may have moments on Ce, and then a narrower gap or none, whatever the method's usual error."]}, "run_times": {"this_property": ["r²SCAN single point, 2 runs (8 atoms): 12 s (45 k-points) and 20 s (168 k-points) on 4 vCPUs (Intel Xeon).", "r²SCAN single point with band energies (8 atoms, 96 k-points, bands at 181 k-points): 17 s on 16 vCPUs (Intel Xeon).", "r²SCAN single point with band energies, 2 runs (8 atoms, 96 k-points): 23 s (bands at 30 k-points) and 31 s (bands at 48 k-points) on 4 vCPUs (Intel Xeon).", "HSE06 single point with band energies (8 atoms, 72 k-points, bands at 7 k-points): 5.8 min on 16 vCPUs (Intel Xeon).", "r²SCAN+SOC single point with band energies (8 atoms, 60 k-points, with a search for the band edges over many further k-points): 16 s on 16 vCPUs (Intel Xeon).", "r²SCAN+SOC single point with independent-particle optics (8 atoms, 252 k-points, 2,016-point k-mesh for the optics, 118 empty bands): 28 min on 32 vCPUs (Intel Xeon).", "r²SCAN single point with independent-particle optics (8 atoms, 252 k-points, 2,016-point k-mesh for the optics, 105 bands): 82 s on 16 vCPUs (Intel Xeon).", "r²SCAN single point with independent-particle optics (8 atoms, 128 k-points, 105 bands, k·p interpolation between the k-points): 1.8 min on 4 vCPUs (Intel Xeon).", "Together these used 17 vCPU-hours."]}}